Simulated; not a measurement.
{"property": "how strain changes a point defect's energies", "host": "C54 TiSi2", "formula": "TiSi2", "defect": "In on a site of Si", "symbol": "In_Si", "method": "Plane-wave PAW DFT, in a supercell of 96 sites with 4×4×4 k-points, Methfessel–Paxton smearing of 0.2 eV and the defect's own symmetry, at 0 K and without vibrations, dispersion or spin–orbit coupling. It started on that site and was rattled and relaxed, and no other site was searched. PBEsol relaxed the atoms to 0.005 eV/Å without strain, and to 0.01 at each strain of the series. r²SCAN and RPBE each moved the atoms again, without strain. Each method has its own lattice and elastic constants, and its cutoff's middle is 390 eV in PBEsol, 450 eV in r²SCAN and 390 eV in RPBE. Each relaxed cell was searched for lower electronic states of that symmetry. A strained one starts from the unstrained structure and magnetic order, so another form may come lower under strain. Dipoles come from the stress less the perfect supercell's, averaged over the defect's own symmetry.", "known_error": "On about 4×4×4 k-points the main method (PBEsol, or RPBE in Fe, Co and Ni) missed 63 measured volumes of solutes and vacancies in elemental metals by just over 25% of their mean size on average, with every clear sign right, which narrowly fails a mark that was set beforehand. It was worst in iron and for both vacancies that were checked, whose contractions came out about twice the measured ones. No compound was checked. The series' departures from straight lines depend on the k-mesh, and are unsure.", "definitions": "Strain and stress are positive in tension. The conventional cell's a lies along x and its b in the plane of x and y, and tensors are listed as xx, yy, zz, yz, xz and xy. The elastic dipole is minus the formation energy's slope in the strain, with the atoms' chemical potentials fixed. The relaxation volume is that energy's slope in the pressure, where 1 Å³ is 6.24 meV/GPa. It's the crystal's change of volume at a fixed number of sites. An atom's listed neighbours are only its nearest, and may leave out bonds that are over about a tenth longer. Under biaxial strain the crystal is a film on the named plane with a free face, and under uniaxial stress a bar along the named direction with free sides, both by linear elasticity.", "notes": ["In this host the slopes under biaxial strain or uniaxial stress may depend on the k-mesh. In three of eight repeats on a finer k-mesh in non-cubic metals, a single defect's slope under biaxial strain or uniaxial stress moved by 12 to 17%, while its volume held."], "host_crystal": {"space_group": "Fddd", "a_b_c_Å": {"PBEsol": [4.761, 8.179, 8.499], "r²SCAN": [4.779, 8.228, 8.52], "RPBE": [4.836, 8.321, 8.611]}, "volume_per_atom_Å3": {"PBEsol": 13.79, "r²SCAN": 13.96, "RPBE": 14.44}, "bulk_modulus_GPa": {"PBEsol": 151, "r²SCAN": 147, "RPBE": 133}, "elastic_constants_in_PBEsol_GPa": {"C11": 336, "C12": 31, "C13": 87, "C22": 338, "C23": 27, "C33": 428, "C44": 76, "C55": 111, "C66": 124}}, "structure_in_PBEsol": {"point_group_within_0.04_Å": "2", "in_words": "One In has 5 Si at 2.64 to 2.79 Å, 2 Ti at 2.65 Å and 3 Ti at 2.80 to 2.83 Å, and lies on a site of Si, which in the perfect crystal has 10 neighbours at a mean 2.65 Å.", "nearest_atoms_Å": ["In 0.00 0.00 0.00", "Si -1.26 0.68 -2.21", "Si 1.26 0.68 2.21", "Ti -1.24 -0.73 2.22", "Ti 1.24 -0.73 -2.22", "Si 0.00 2.77 0.00", "Ti -2.43 1.38 -0.01", "Si -2.40 -1.42 0.02", "Ti 2.43 1.38 0.01", "Si 2.40 -1.42 -0.02", "Ti 0.00 -2.83 0.00"]}, "Bader_charges_and_volumes_in_PBEsol": "In -0.17 e and 17.0 Å³; the perfect host's Si -0.54 e and 15.6 Å³; the perfect host's Ti +1.08 e and 10.2 Å³", "elastic_dipole_eV": {"PBEsol": [10.4, 8.3, 11.7, 0.0, -0.1, 0.0], "r²SCAN": [10.8, 8.5, 12.3, 0.0, 0.0, 0.0], "RPBE": [10.4, 8.2, 11.6, 0.0, 0.0, 0.0]}, "relaxation_volume_Å3": {"PBEsol": 10.5, "r²SCAN": 11.2, "RPBE": 11.8}, "slopes_of_the_formation_energy": {"meV_per_%_of_biaxial_strain": {"(0 0 1)": {"PBEsol": -155, "r²SCAN": -162, "RPBE": -155}}, "meV_per_%_of_strain_under_uniaxial_stress": {"[1 0 0]": {"PBEsol": -74, "r²SCAN": -79, "RPBE": -76}}}, "agreement_of_the_methods": "Each of the defect's volumes and slopes has 3 methods. Of the 3 that aren't close to zero, they agree on every sign, and their range is a median 6% of the largest size.", "series_in_PBEsol": {"hydrostatic_pressure": {"volume_change_%": [-1.5, 0.0, 1.5], "pressure_GPa": [2.35, 0.0, -2.19], "defect": {"change_in_formation_energy_meV": [151, 0, -146], "mean_distance_from_In_to_its_5_nearest_Si_Å": [2.713, 2.727, 2.741]}}, "biaxial_strain_on_(0 0 1)": {"strain_%": [-2.0, -1.0, 0.0, 1.0, 2.0], "stress_GPa": [-7.89, -3.73, 0.0, 3.33, 6.28], "volume_change_per_unit_strain": 1.73, "defect": {"change_in_formation_energy_meV": [327, 159, 0, -152, -301], "mean_distance_from_In_to_its_5_nearest_Si_Å": [2.691, 2.708, 2.727, 2.746, 2.765]}}, "uniaxial_stress_along_[1 0 0]": {"strain_%": [-1.0, 0.0, 1.0], "stress_GPa": [-3.27, 0.0, 3.06], "volume_change_per_unit_strain": 0.73, "defect": {"change_in_formation_energy_meV": [74, 0, -74], "mean_distance_from_In_to_its_5_nearest_Si_Å": [2.717, 2.727, 2.736]}}}, "run_times": ["PBEsol relaxation, in the DFT code (96 atoms): 19 s on 32 vCPUs (Intel Xeon).", "PBEsol relaxation and search for lower states of the perfect supercell, in the DFT code (96 atoms): 91 s on 32 vCPUs (AMD EPYC).", "PBEsol relaxation and search for lower states, in the DFT code (96 atoms): 194 s on 32 vCPUs (AMD EPYC).", "PBEsol relaxations and searches for lower states under strain of the perfect supercell, in the DFT code, 3 runs (96 atoms): 197 to 378 s each on 32 vCPUs (AMD EPYC).", "PBEsol relaxations and searches for lower states under strain, in the DFT code, 3 runs (96 atoms): 376 to 1,052 s each on 32 vCPUs (AMD EPYC, Intel Xeon).", "r²SCAN relaxation and search for lower states of the perfect supercell, in the DFT code (96 atoms): 160 s on 32 vCPUs (AMD EPYC).", "r²SCAN relaxation and search for lower states, in the DFT code (96 atoms): 452 s on 32 vCPUs (Intel Xeon).", "RPBE relaxation and search for lower states of the perfect supercell, in the DFT code (96 atoms): 89 s on 32 vCPUs (AMD EPYC).", "RPBE relaxation and search for lower states, in the DFT code (96 atoms): 248 s on 32 vCPUs (AMD EPYC)."]}